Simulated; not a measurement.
{"material": "Tm on In₂AsP(110)", "family": "semiconductors under one contact", "design": {"semiconductor": "In2AsP", "face": "(110)", "contact": "Tm"}, "name": "Tm on In₂AsP(110)", "semiconductor": "In2AsP", "semiconductor_face": "(110)", "contact": "Tm", "contact_structure": "hcp", "contact_space_group": "P6_3/mmc", "spin": "none, so any magnetic order is left out", "terminating_element": null, "segregated_element": null, "method": "Periodic cells of alternating semiconductor and contact, each with two interfaces and its own orientation of the contact, which takes the strain. The learned potential PET-MAD chose each cell's endings and arrangement. Our DFT code then relaxed all but the semiconductor's middle in r²SCAN (PAW, 480 eV). A barrier joins r²SCAN's Fermi level to the bulk's HSE06 band edges through the electrostatic potential in that middle, with spin–orbit coupling in the valence edge. It and the interface energy are means of the cell's two interfaces. The interface energy is against the bulk semiconductor and the strained contact, whose strain energy is the learned potential's, at the chemical potentials given, which are in the middle of any range that is left free, and against the pure element for any added atoms. That with no reservoir has each cell at the potentials that favour it least, of those that the two crystals allow with the difference between the two mixed elements held as given. A relaxation has settled once its forces are under 0.12 eV/Å and the next step promises under 0.03 eV, or once they are under 0.35 eV/Å and two steps have gained under 0.03 eV.", "check_against_measurements": {"summary": "The calculated electron barriers were compared with 84 published values, for cleanly laid metals and a few silicides on 16 semiconductors, and their difference between two semiconductors under one contact was 0.42 eV off (root mean square), or 0.38 eV without two partly finished cases. Diamond, SiC, GaN and ZnO were then set aside, as their barriers had been 0.6 to 1.2 eV off in separate checks of changing the contact, and on the other eleven it was 0.30 eV off, against 0.58 eV for predicting none, with barriers that were 0.16 eV too low on average, and nearly 0.4 eV on ZnS, ZnTe and CdTe. The difference between two contacts on one III–V crystal was worse than predicting none, and so was that between two nitrides or other such compounds on Si or Ge. On Ge, counting a later comparison, six of the seven contacts that were calculated under 0.35 eV measure 0.49 to 0.60. The ordered alloys, InAs, GaSb, AlSb, AlP, BP, BAs, BeTe, CdSe, the polar faces of CdS, compound contacts on any of these but Si and Ge, hole barriers, interface energies and the effect of changing the face are unchecked.", "properties": {"electron barrier": {"bar": "missed, with an error in a change of 0.42 eV, against a bar of 0.40 and 1.50 for predicting no change, once two partly finished cases are counted", "least_change_taken_as_resolved": "0.45 eV"}}, "failed": {"a barrier's change between two contacts on one III–V crystal": "an error in a change of 0.22 eV, against a bar of 0.40 and 0.17 for predicting no change", "a barrier's change between two nitrides or other such compounds on Si or Ge": "an error in a change of 0.36 eV, against a bar of 0.40 and 0.26 for predicting no change"}}, "known_limit": "Where our DFT code holds a lanthanide's 4f shell in the core, it uses pslibrary's PAW files with an added f projector. That projector was set by agreement with VASP, so a repeat in VASP isn't wholly independent.", "notes": ["arsenic's chemical potential is against its layers as r²SCAN relaxed them, which lie much further apart than in grey arsenic", "the 4f electrons of Tm are held in the core, as for a trivalent atom", "every interface is clean and at 0 K; the search lets the outer 3 to 4 Å of each crystal mix, which for a reactive metal can take up most or all of the contact, as that may be only 11 Å thick", "the search is short and can miss the lowest arrangement, and the barriers have no image lowering or band bending", "the k-mesh is shifted to leave out the zone's centre, so states at a band's very edge aren't sampled; a negative barrier means that the Fermi level lies in the band, and its size is rough", "VASP supplied the band edges' small steps from the k-mesh to the true extrema, and the spin–orbit shift", "the learned potential was given Y in place of Tm", "the two mixed elements' chemical potentials differ as the energies of formation of InAs and InP do, or as nearly as the contact allows", "In₂AsP is an ordered crystal, which stands for the alloy with equal parts"], "caution": "Some of these results are doubtful; see the notes after them.", "electron_barrier_eV": -0.3, "hole_barrier_eV": 1.05, "hse06_band_gap_eV": 0.75, "interface_energy_J_per_m2": -3.45, "interface_energy_with_no_reservoir_J_per_m2": -3.33, "values_are": "means over the cells", "cells_without_a_result": 0, "barrier_standard_error_eV": 0.14, "barrier_standard_error_is": "from the 0.14 eV by which such a contact's cells usually scatter", "chemical_potentials_against_the_elements_eV": {"In": -0.37, "As": -0.39, "P": -0.37, "Tm": 0.0}, "cells": [{"contact_face": "(10-10)", "contact_strains_percent": [3.3, -5.5], "area_angstrom2": 76.5, "formula": "As18In34P19Tm35", "electron_barrier_eV": -0.3, "hole_barrier_eV": 1.05, "interface_energy_J_per_m2": -3.45, "depth_of_the_deepest_atom_whose_bonding_differs_from_the_bulks_angstrom": 4.2, "k_mesh": [4, 4, 1], "largest_force_eV_per_angstrom": 0.085, "relaxation_settled": true, "thickest_mixed_layer_angstrom": 7.4, "contact_atoms": 35, "contact_atoms_over_3.6_angstrom_from_the_semiconductors": 2, "structure_from_the_learned_potential": {"lattice_angstrom": [[4.248, 6.001, 0.0], [-8.496, 6.001, 0.0], [-3.079, -1.382, 38.336]], "species": ["Tm", "In", "Tm", "P", "P", "P", "Tm", "Tm", "Tm", "Tm", "Tm", "Tm", "As", "As", "As", "Tm", "Tm", "Tm", "In", "In", "In", "In", "In", "In", "P", "P", "P", "In", "As", "As", "As", "In", "In", "In", "In", "P", "In", "P", "In", "P", "As", "As", "As", "In", "In", "In", "In", "P", "In", "P", "In", "P", "As", "As", "As", "In", "In", "In", "In", "P", "In", "P", "In", "P", "In", "As", "In", "As", "In", "As", "In", "In", "Tm", "Tm", "Tm", "Tm", "In", "P", "As", "P", "In", "Tm", "Tm", "Tm", "P", "Tm", "As", "Tm", "As", "In", "Tm", "Tm", "Tm", "P", "Tm", "Tm", "Tm", "Tm", "Tm", "Tm", "Tm", "Tm", "Tm", "Tm", "Tm", "Tm"], "cartesian_positions_angstrom": [[-4.747, 9.442, -15.86], [-4.129, 12.393, -16.691], [0.478, 8.464, -15.878], [2.009, 3.201, -13.79], [-2.08, 9.095, -14.598], [-2.064, 3.141, -13.878], [-2.08, 6.045, -13.988], [-6.446, 6.337, -13.946], [2.212, 6.135, -13.852], [-4.073, 9.113, -12.436], [-4.276, 3.178, -12.268], [-0.084, 3.178, -11.986], [-4.242, 6.191, -12.091], [-0.016, 6.195, -12.011], [-8.446, 6.091, -11.902], [-2.158, 6.574, -10.126], [-6.282, 6.552, -10.051], [2.08, 6.385, -10.035], [-4.266, 9.988, -9.507], [-2.217, 3.516, -9.414], [-1.3, 9.507, -9.346], [1.206, 3.459, -9.15], [-4.167, 5.732, -7.644], [0.015, 5.806, -7.56], [-2.173, 1.605, -7.52], [-2.022, 7.536, -7.528], [-6.379, 7.56, -7.464], [-4.264, 12.047, -7.425], [-4.248, 4.501, -5.309], [-4.248, 10.502, -5.309], [0.0, 4.501, -5.309], [-2.124, 8.954, -5.309], [-6.372, 8.954, -5.309], [-2.124, 2.953, -5.309], [-4.248, 6.048, -3.186], [-2.124, 7.501, -3.186], [0.0, 0.047, -3.186], [-6.372, 7.501, -3.186], [0.0, 6.048, -3.186], [-2.124, 1.5, -3.186], [-4.248, 4.501, -1.062], [-4.248, 10.502, -1.062], [0.0, 4.501, -1.062], [-2.124, 8.954, -1.062], [-6.372, 8.954, -1.062], [-2.124, 2.953, -1.062], [-4.248, 6.048, 1.062], [-2.124, 7.501, 1.062], [0.0, 0.047, 1.062], [-6.372, 7.501, 1.062], [0.0, 6.048, 1.062], [-2.124, 1.5, 1.062], [-4.248, 4.501, 3.186], [-4.248, 10.502, 3.186], [0.0, 4.501, 3.186], [-2.124, 8.954, 3.186], [-6.372, 8.954, 3.186], [-2.124, 2.953, 3.186], [-4.248, 6.048, 5.309], [-2.124, 7.501, 5.309], [0.0, 0.047, 5.309], [-6.372, 7.501, 5.309], [0.0, 6.048, 5.309], [-2.124, 1.5, 5.309], [-2.156, 8.776, 7.497], [-0.053, 4.474, 7.513], [-6.452, 8.781, 7.52], [-4.195, 10.648, 7.53], [-2.15, 2.702, 7.615], [-4.363, 4.642, 7.652], [-0.097, 6.546, 9.224], [-3.324, 6.718, 9.283], [-6.51, 6.051, 9.395], [-4.677, 9.408, 9.938], [-3.848, 3.409, 10.19], [0.109, 3.283, 10.45], [2.847, 6.578, 10.456], [-2.204, 9.669, 11.014], [-1.9, 5.278, 11.272], [-6.28, 7.826, 11.729], [2.443, 4.417, 12.514], [-3.643, 7.527, 12.609], [0.27, 6.569, 12.763], [-7.288, 5.437, 12.899], [-1.063, 1.48, 13.319], [-2.4, 3.875, 13.686], [-4.906, 5.506, 14.425], [1.177, 2.584, 14.685], [-3.886, 9.42, 14.946], [-0.256, 5.325, 15.596], [2.813, 5.879, 15.561], [-0.842, 8.936, 15.762], [-2.999, 6.606, 16.015], [0.151, 1.479, 17.095], [-1.931, 3.35, 17.449], [-6.076, 5.993, 17.296], [0.124, 6.3, 18.56], [-4.035, 9.462, 17.762], [-0.902, 9.286, 19.47], [3.405, 6.518, 19.602], [-3.35, 6.566, 19.198], [1.386, 3.12, 18.999], [1.131, 7.881, 22.621], [-4.409, 9.505, 21.271], [-1.603, 4.187, 20.736], [-5.866, 6.058, 21.091]]}, "structure_relaxed_in_r2scan": {"lattice_angstrom": [[4.248, 6.001, 0.0], [-8.496, 6.001, 0.0], [-3.06, -1.291, 37.553]], "species": ["Tm", "In", "Tm", "P", "P", "P", "Tm", "Tm", "Tm", "Tm", "Tm", "Tm", "As", "As", "As", "Tm", "Tm", "Tm", "In", "In", "In", "In", "In", "In", "P", "P", "P", "In", "As", "As", "As", "In", "In", "In", "In", "P", "In", "P", "In", "P", "As", "As", "As", "In", "In", "In", "In", "P", "In", "P", "In", "P", "As", "As", "As", "In", "In", "In", "In", "P", "In", "P", "In", "P", "In", "As", "In", "As", "In", "As", "In", "In", "Tm", "Tm", "Tm", "Tm", "In", "P", "As", "P", "In", "Tm", "Tm", "Tm", "P", "Tm", "As", "Tm", "As", "In", "Tm", "Tm", "Tm", "P", "Tm", "Tm", "Tm", "Tm", "Tm", "Tm", "Tm", "Tm", "Tm", "Tm", "Tm", "Tm"], "cartesian_positions_angstrom": [[-4.707, 9.441, -15.574], [-4.009, 12.316, -16.36], [0.551, 8.362, -15.675], [2.018, 3.195, -13.579], [-2.015, 9.008, -14.353], [-2.05, 3.089, -13.696], [-2.132, 5.96, -13.834], [-6.431, 6.405, -13.732], [2.219, 6.079, -13.659], [-4.035, 9.045, -12.284], [-4.315, 3.07, -12.212], [-0.093, 3.128, -11.882], [-4.238, 6.146, -11.946], [-0.039, 6.138, -11.91], [-8.438, 6.068, -11.761], [-2.16, 6.504, -10.036], [-6.262, 6.575, -9.97], [2.047, 6.39, -9.975], [-4.401, 9.898, -9.377], [-2.295, 3.47, -9.483], [-1.421, 9.51, -9.431], [1.051, 3.503, -9.099], [-4.171, 5.672, -7.7], [0.036, 5.895, -7.539], [-2.158, 1.634, -7.511], [-2.038, 7.579, -7.553], [-6.402, 7.601, -7.471], [-4.267, 12.079, -7.446], [-4.248, 4.501, -5.309], [-4.248, 10.502, -5.309], [0.0, 4.501, -5.309], [-2.124, 8.954, -5.309], [-6.372, 8.954, -5.309], [-2.124, 2.953, -5.309], [-4.248, 6.048, -3.186], [-2.124, 7.501, -3.186], [0.0, 0.047, -3.186], [-6.372, 7.501, -3.186], [0.0, 6.048, -3.186], [-2.124, 1.5, -3.186], [-4.248, 4.501, -1.062], [-4.248, 10.502, -1.062], [0.0, 4.501, -1.062], [-2.124, 8.954, -1.062], [-6.372, 8.954, -1.062], [-2.124, 2.953, -1.062], [-4.248, 6.048, 1.062], [-2.124, 7.501, 1.062], [0.0, 0.047, 1.062], [-6.372, 7.501, 1.062], [0.0, 6.048, 1.062], [-2.124, 1.5, 1.062], [-4.248, 4.501, 3.186], [-4.248, 10.502, 3.186], [0.0, 4.501, 3.186], [-2.124, 8.954, 3.186], [-6.372, 8.954, 3.186], [-2.124, 2.953, 3.186], [-4.248, 6.048, 5.309], [-2.124, 7.501, 5.309], [0.0, 0.047, 5.309], [-6.372, 7.501, 5.309], [0.0, 6.048, 5.309], [-2.124, 1.5, 5.309], [-2.243, 8.72, 7.578], [-0.088, 4.496, 7.503], [-6.52, 8.791, 7.548], [-4.234, 10.674, 7.569], [-2.205, 2.723, 7.652], [-4.477, 4.697, 7.675], [-0.028, 6.511, 9.277], [-3.369, 6.667, 9.312], [-6.542, 6.015, 9.402], [-4.69, 9.36, 9.922], [-3.918, 3.382, 10.159], [0.059, 3.102, 10.747], [2.934, 6.471, 10.386], [-2.251, 9.672, 10.965], [-1.913, 5.195, 11.238], [-6.242, 7.778, 11.706], [2.464, 4.438, 12.462], [-3.629, 7.47, 12.512], [0.223, 6.494, 12.748], [-7.324, 5.425, 12.822], [-0.997, 1.397, 13.16], [-2.373, 3.724, 13.606], [-4.88, 5.424, 14.196], [1.187, 2.61, 14.48], [-3.895, 9.344, 14.761], [-0.207, 5.211, 15.544], [2.831, 5.893, 15.464], [-0.932, 8.976, 15.542], [-2.948, 6.422, 15.79], [0.249, 1.504, 16.807], [-1.955, 3.262, 17.259], [-6.008, 6.035, 17.099], [0.144, 6.439, 18.342], [-3.889, 9.309, 17.501], [-0.852, 9.418, 19.193], [3.512, 6.528, 19.192], [-3.232, 6.51, 18.863], [1.439, 3.224, 18.585], [1.149, 7.88, 22.021], [-4.26, 9.56, 20.866], [-1.423, 4.178, 20.358], [-5.781, 6.293, 20.632]]}}], "notes_on_the_results": {"notes": ["at electron barriers under 0.10 eV the Fermi level is inside r²SCAN's own conduction band, whose electrons may hold the barrier up", "in its cell the two crystals have mixed, so the interface isn't abrupt: the barrier there is that of the mixed layer found, and not of the contact's own crystal and face, and the interface energy includes the heat of that reaction, as far as this thin cell and short search let it go", "the search could add or remove atoms at the chemical potentials given, as if from a reservoir, and the interface energy includes what that gained; had the two crystals been their only source, with pure elements left over or the alloy's proportions shifted, the same cells would give −3.33 J/m², or less if those elements reacted in turn", "the learned potential has this contact's own cell up to 4% from r²SCAN's, so its choice of cells, and the strain energy that the interface energy rests on, are less sure"]}, "run_times": ["structure search with the learned potential PET-MAD, 3 runs (106 to 157 atoms): 661 to 856 s each on 16 vCPUs (AMD EPYC).", "r²SCAN relaxation in our DFT code (106 atoms): 162 s on 16 vCPUs (AMD EPYC).", "r²SCAN single point in our DFT code (106 atoms): 610 s on 16 vCPUs (AMD EPYC)."]}